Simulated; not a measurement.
{"formula": "Li2Ti2Ni2GaAl", "space_group": "P-4m2", "property": "electric field gradients and quadrupole couplings", "method": {"name": "r²SCAN", "program": "our DFT code", "known_error": "In our tests on 74 crystals, 83 quadrupole couplings of various elements lay typically 10% from the measured ones, and within 25% four times in five, though small ones can be far off."}, "notes": ["The gradients are for atoms at rest. Vzz is the tensor's principal value of largest size. A coupling is the size of eQVzz/h, for the isotope's tabulated quadrupole moment Q (Stone, IAEA, INDC(NDS)-0833, 2021). A site's number counts its element's sites in the structure's order.", "The gradient at Ni is less sure than the known error says. In our repeats of gradients over 0.3 × 10²¹ V/m² that passed our other checks, our DFT code's and VASP's sizes differed by over a quarter at 17 of 48 sites of Ni and 12 of 44 of Ir, against 4% of all others.", "The remaining notes are on the crystal's structure and ground state.", "In an intermetallic compound, boride, carbide or silicide of a transition metal, the gap in r²SCAN can be too wide as well as too narrow."], "caution": "Some of these results are doubtful; see the notes after them.", "values": {"sites": {"Li": {"Vzz_1e21_V_per_m2": -0.011, "asymmetry": 0.84, "isotope": "7Li", "quadrupole_coupling_size_MHz": 0.011, "highest_NQR_line_MHz": 0.006}, "Ti1": {"Vzz_1e21_V_per_m2": -1.06, "asymmetry": 0.0, "isotope": "49Ti", "quadrupole_coupling_size_MHz": 6.31, "highest_NQR_line_MHz": 1.35}, "Ti2": {"Vzz_1e21_V_per_m2": 1.05, "asymmetry": 0.0, "isotope": "49Ti", "quadrupole_coupling_size_MHz": 6.26, "highest_NQR_line_MHz": 1.34}, "Ni": {"Vzz_1e21_V_per_m2": 0.46, "asymmetry": 0.94, "isotope": "61Ni", "quadrupole_coupling_size_MHz": 1.8, "highest_NQR_line_MHz": 1.02}, "Ga": {"Vzz_1e21_V_per_m2": 0.34, "asymmetry": 0.0, "isotope": "69Ga", "quadrupole_coupling_size_MHz": 1.4, "highest_NQR_line_MHz": 0.701}, "Al": {"Vzz_1e21_V_per_m2": -0.105, "asymmetry": 0.0, "Vzz_axis": "along c", "isotope": "27Al", "quadrupole_coupling_size_MHz": 0.371, "highest_NQR_line_MHz": 0.111}}}, "structure": {"cell": {"a": 4.153, "c": 5.878}, "sites": [["Li", "2g", 0, 0.5, 0.2452], ["Ti", "1a", 0, 0, 0], ["Ti", "1c", 0.5, 0.5, 0.5], ["Ni", "2g", 0, 0.5, 0.7475], ["Ga", "1b", 0.5, 0.5, 0], ["Al", "1d", 0, 0, 0.5]], "relaxed_in": "r²SCAN", "starting_structure": "a calculated one from the Open Quantum Materials Database"}, "ground_state": {"method": "r²SCAN", "program": "our DFT code", "energy_above_hull_meV_per_atom": 0, "magnetic_order": "none"}, "notes_on_the_results": {"notes": ["By Löwdin's projections, Al's p orbital along the axis of Vzz holds 1.02 electrons, and the two across it 1.01 each on average. These counts move charge from anions to cations, so they compare only between sites with like neighbours, and to about 0.03 electron. In our tests an imbalance of under 0.2 electron followed the gradient poorly.", "Where the asymmetry is near 1, Vzz's sign and axis say little."]}, "run_times": {"this_property": ["Our DFT code, r²SCAN single point with electric field gradients (8 atoms, 392 k-points): 19 s on 4 vCPUs (Intel Xeon).", "Our DFT code, r²SCAN single point (8 atoms, 392 k-points): 24 s on 4 vCPUs (Intel Xeon).", "Together these used 2.9 vCPU-minutes."]}}